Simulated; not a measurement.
{"formula": "Fe(CO3)(SO4)", "space_group": "P-1", "property": "magnetic ordering temperature, exchange couplings and magnons", "method": {"name": "r²SCAN+U+rVV10 (U = 2.5 eV on Fe) fit to collinear orders' energies, with a classical Monte Carlo", "program": "The DFT code and UppASD 6.0.2", "known_error": "On oxides and fluorides with a U it was mostly too low, and came within a quarter of the measured ordering temperature for 7 of 9 in our first test but only 1 of 11 in a second, where it gave 0.1 to 2 times the measured one, and it was far too high for a ferromagnetic iodide."}, "notes": ["These values belong to the calculated collinear order, which may well not be the real one, and another order would have others.", "The couplings are from the energies of collinear orders, with the relaxed crystal held. 25 runs were made, in cells of up to 80 atoms. The k-meshes have 12 to 27 points.", "The model leaves out anisotropy, which can hold a collinear order against a small gain.", "The Curie–Weiss temperature is much rougher than an ordering temperature, and can have the wrong sign where couplings compete.", "A coupling's neighbours are the number of such pairs that an atom of its first site has, on average.", "With the same couplings, quantum spins S would have mean-field and Curie–Weiss temperatures (S + 1)/S times as large as these classical ones.", "With a U the couplings and magnons may still be too strong. Classical spins order too low, which can hide that in the temperature.", "The remaining notes are on the crystal's structure and ground state.", "In our tests on oxides, the gap in r²SCAN with a U missed measured ones by 0.5 eV on average, and was about as often too wide as too narrow.", "r²SCAN+U+rVV10 can choose the wrong magnetic order, or give one to a crystal that really has none."], "caution": "Some of these results are doubtful; see the notes after them.", "structure": {"cell": {"a": 5.021, "b": 6.259, "c": 7.939, "alpha": 93, "beta": 96.78, "gamma": 93.16}, "sites": [["Fe", "2i", 0.1883, 0.2415, 0.3185], ["C", "2i", 0.2627, 0.2536, 0.0297], ["S", "2i", 0.2625, 0.7559, 0.4241], ["O", "2i", 0.0266, 0.2281, 0.0753], ["O", "2i", 0.1283, 0.5561, 0.3429], ["O", "2i", 0.1392, 0.8225, 0.5776], ["O", "2i", 0.2391, 0.9232, 0.3014], ["O", "2i", 0.306, 0.2492, 0.8784], ["O", "2i", 0.4494, 0.275, 0.5239], ["O", "2i", 0.4555, 0.2826, 0.1519]], "relaxed_in": "r²SCAN+U+rVV10 (U = 2.5 eV on Fe)", "starting_structure": "a calculated one from the Materials Project"}, "values": {"neel_temperature_K": null, "mean_field_temperature_K": null, "curie_weiss_temperature_K": -57, "model_keeps_the_order": false, "magnon_bandwidth_meV": null, "mean_spins_with_what_they_induce_μB": {"Fe": 4.0}, "chief_couplings": [{"pair": "Fe–Fe", "distance_Å": 4.75, "neighbours": 1, "spins": "parallel", "J_meV": -0.57}, {"pair": "Fe–Fe", "distance_Å": 4.83, "neighbours": 1, "spins": "opposed", "J_meV": -1.25}, {"pair": "Fe–Fe", "distance_Å": 4.93, "neighbours": 1, "spins": "parallel", "J_meV": -1.54}, {"pair": "Fe–Fe", "distance_Å": 5.02, "neighbours": 2, "spins": "opposed", "J_meV": -0.55}, {"pair": "Fe–Fe", "distance_Å": 5.2, "neighbours": 1, "spins": "opposed", "J_meV": -3.93}, {"pair": "Fe–Fe", "distance_Å": 5.81, "neighbours": 1, "spins": "parallel", "J_meV": -0.43}, {"pair": "Fe–Fe", "distance_Å": 6.26, "neighbours": 2, "spins": "opposed", "J_meV": -3.22}, {"pair": "Fe–Fe", "distance_Å": 6.91, "neighbours": 1, "spins": "opposed", "J_meV": 0.33}, {"pair": "Fe–Fe", "distance_Å": 7.08, "neighbours": 1, "spins": "parallel", "J_meV": 0.25}]}, "ground_state": {"method": "r²SCAN+U+rVV10", "program": "dft", "energy_above_hull_meV_per_atom": 127, "magnetic_order": "antiferromagnetic"}, "notes_on_the_results": {"notes": ["They are fitted to E = −Σ J e·e over pairs of unit vectors, so a positive J favours parallel spins. There are 16 couplings, out to 8.5 Å, which take in those of longer bonds. Of the couplings, 7 are too small to tell from none, and taken as none. The fit misses the energies by 0.19 meV per spin, where those energies span 13 meV per spin. With only 7 of the couplings it misses by 0.33, so the others may be standing in for something else, and the results are rough. One of the orders lies 0.78 meV per spin below the calculated order.", "All of one atom's couplings add up to: Fe +10.1 meV. In such a sum each counts as positive where it favours this order. In the model, parallel spins lie 12 meV per spin above this order, with the structure held.", "Cooled in UppASD, the model ends in another collinear order, 0.50 meV per spin below this order. That gain is 8.9% of the cooled state's energy. In that state the Fe–Fe pairs at 5.81 Å that are parallel in this order have a mean cosine of −1.00, and the Fe–Fe pairs at 6.91 Å that are opposed in this order have a mean cosine of +1.00.", "In a classical Monte Carlo (UppASD) the cooled state orders at 25 K, against 43 K in mean field. Since that state isn't the collinear order that was calculated, neither of its temperatures is given as a value.", "The remaining notes are on the crystal's structure and ground state.", "The crystal's relaxation began in space group P2_1/m with 20 atoms in the primitive cell, and didn't keep that symmetry."]}, "run_times": {"this_property": ["r²SCAN+U+rVV10 single point, 25 runs (spin-polarised): from 14 s (40 atoms, 3×3×3 k-mesh) to 32 s (80 atoms, 12 k-points) on 16 vCPUs (AMD EPYC), summing to 9.2 min.", "UppASD, classical Heisenberg Monte Carlo temperature scan with the model's ground state (4 spins and 22 couplings per cell, supercells of some thousands of spins): 26 s on 16 vCPUs (AMD EPYC).", "Together these used 2.6 vCPU-hours."]}}